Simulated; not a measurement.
{"formula": "Cu2HgSiTe3S", "space_group": "Cm", "property": "surface energy and band edges", "of": {"face": "(1 1 0)", "terminations": ["half a plane of Hg, with Te at 0.78 Å beneath it as cut", "half a plane of Hg, with Te at 0.71 Å beneath it as cut"]}, "method": {"name": "r²SCAN+rVV10 on a slab, with HSE06 for the band edges that are marked so", "program": "dft", "known_error": "We haven't tested such a face's values against measurement."}, "notes": ["The cut leaves half of one plane on each side, and a face that ends in a whole plane can have very different values.", "The cut breaks 5.3 Cu–Te (2.56 to 2.60 Å), 3.9 Hg–Te (2.78 to 2.83 Å) and 1.3 Hg–S (2.75 Å) bonds per nm², for the two new faces together.", "The slab's two sides differ, so its energy and stress are their means, and any pair of numbers is in the order of the terminations.", "The slab is bare and stoichiometric. A learned potential (PET-OMat) chose its cut and starting positions, from which r²SCAN+rVV10 relaxed it, with its middle held. A reconstruction may have been missed.", "The values leave out spin–orbit coupling.", "The remaining notes are on the crystal's structure and ground state.", "r²SCAN+rVV10 puts Cu's and Ag's filled d levels too high, so such a compound's gap is typically 0.6 to 1.1 eV too narrow, and can close."], "caution": "Some of these results are doubtful; see the notes after them.", "structure": {"cell": {"a": 8.411, "b": 8.466, "c": 7.002, "beta": 125.91}, "sites": [["Cu", "4b", 0, 0.2233, 0], ["Hg", "2a", 0.5018, 0, 0.4775], ["Si", "2a", 0.0093, 0, 0.455], ["Te", "2a", 0.6353, 0, 0.1895], ["Te", "4b", 0.1296, 0.2261, 0.7465], ["S", "2a", 0.0992, 0, 0.2227]], "relaxed_in": "r²SCAN+rVV10", "starting_structure": "a calculated one from the Open Quantum Materials Database", "slab": {"atoms": 64, "thickness_A": 21.2, "surface_cell": {"a": 7.0, "b": 11.06, "gamma": 100.8}}}, "values": {"mean_surface_energy_J_per_m2": 0.48, "ionisation_energy_eV": null, "electron_affinity_eV": null, "mean_tensile_surface_stress_averaged_over_directions_N_per_m": 0.2, "outer_atoms_move_out_from_slab_middle_A": [{"Hg": -1.18}, {"Hg": -1.21}]}, "ground_state": {"method": "r²SCAN+rVV10", "program": "dft", "energy_above_hull_meV_per_atom": 45, "magnetic_order": "none"}, "notes_on_the_results": {"notes": ["Once relaxed, the slab seems to have an electric field inside, which tilts its levels from one face to the other. So its levels are unreliable, and aren't given as values.", "Relaxing moves Hg atoms by up to 1.3 Å, so the values are of a face that has rearranged, and may no longer end as it was cut.", "Another cut of this face, which the learned potential puts about as low or lower, wasn't calculated to the end or failed a check."]}, "run_times": {"this_property": ["The learned potential PET-OMat, first guess at the structure, which DFT may not use (8 atoms): 10 s on 4 vCPUs (Intel Xeon).", "The learned potential PET-OMat, screening and relaxations of candidate slabs, 4 runs (at most 128 atoms): from 43 s (1 face) to 4.3 min (13 faces) on 16 vCPUs (AMD EPYC), summing to 8.3 min.", "r²SCAN+rVV10 single point, 20 runs: from 15 s (16 atoms, 84 k-points) to 3.5 min (64 atoms, 40 k-points, cell with vacuum) on 16 vCPUs (AMD EPYC), summing to 26 min.", "r²SCAN+rVV10 single point, 8 runs: from 10 s (8 atoms, 128 k-points) to 3.7 min (48 atoms, 12 k-points, cell with vacuum) on 4 vCPUs, summing to 7.5 min.", "r²SCAN+rVV10 relaxation in a fixed cell (48 atoms, 8 k-points, cell with vacuum, 7 steps): 7 s on one H100 GPU.", "r²SCAN+rVV10 relaxation in a fixed cell, 4 runs (cell with vacuum): from 87 s (40 atoms, 16 k-points, 7 steps) to 2.9 min (64 atoms, 8 k-points, 7 steps) on 16 vCPUs (AMD EPYC), summing to 7.9 min.", "r²SCAN+rVV10 relaxation in a fixed cell (24 atoms, 16 k-points, cell with vacuum, 6 steps): 1.7 min on 4 vCPUs (Intel Xeon 6975P-C).", "r²SCAN+rVV10 single point with band energies, 3 runs (cell with vacuum): from 72 s (40 atoms, 16 k-points, bands at 20 k-points) to 2.4 min (64 atoms, 12 k-points, bands at 17 k-points) on 16 vCPUs (AMD EPYC), summing to 5.8 min.", "r²SCAN+rVV10 single point with band energies, 2 runs (8 atoms, bands at 1 k-point): 14 s (75 k-points) and 16 s (100 k-points) on 4 vCPUs (AMD EPYC).", "HSE06 single point with band energies, 2 runs (8 atoms, 75 k-points): 26 s (bands at 2 k-points) and 45 s (bands at 5 k-points) on 16 vCPUs (AMD EPYC).", "HSE06 single point (8 atoms, 75 k-points): 67 s on 16 vCPUs (AMD EPYC).", "HSE06 single point, 3 runs (cell with vacuum): from 88 s (24 atoms, 9 k-points) to 4.6 min (48 atoms, 6 k-points) on 16 vCPUs (AMD EPYC), summing to 11 min.", "Together these used 17 vCPU-hours and 7 s of an H100.", "These runs were for 6 cuts of its faces together."]}}